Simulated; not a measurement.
{"formula": "MgAu2Ga3", "space_group": "Immm", "property": "Bader charges", "method": {"name": "r²SCAN, with Bader's analysis of the density", "program": "our DFT code", "known_error": "In our tests on over 100 crystals, our DFT code's and VASP's mean charges of an element differed by 0.01 e in the median, and by about 0.3 e at most, in perchlorates, where our DFT code's match a calculation with all the electrons."}, "notes": ["Sites are numbered by element in the order of the structure's list, and are given only where an element's atoms differ by 0.05 e or more.", "A Bader charge is not an oxidation state: in a salt it's usually smaller, and in an alloy it also counts how the atoms share the space.", "Our own script averages the atoms' charges, and gives any maximum of the density on a bond between two like atoms of a non-metal or metalloid to those atoms.", "Electrons between the atoms, as in an electride, count as an atom's unless the density has a maximum there.", "The values leave out spin–orbit coupling."], "values": {"mean_charges_e": {"Mg": 1.62, "Au": -1.35, "Ga": 0.36}, "charges_of_unlike_sites_e": {"Au1": -1.53, "Au2": -1.17, "Ga1": 0.42, "Ga2": 0.33}, "mean_basin_volumes_Å3": {"Mg": 6.3, "Au": 26.5, "Ga": 16.6}}, "structure": {"cell": {"a": 3.982, "b": 8.375, "c": 13.082}, "sites": [["Mg", "4i", 0, 0, 0.3818], ["Au", "4g", 0, 0.331, 0], ["Au", "4j", 0.5, 0, 0.2205], ["Ga", "4h", 0, 0.356, 0.5], ["Ga", "8l", 0, 0.2056, 0.181]], "relaxed_in": "r²SCAN", "starting_structure": "a calculated one from the Alexandria database"}, "ground_state": {"method": "r²SCAN", "program": "our DFT code", "energy_above_hull_meV_per_atom": 47, "magnetic_order": "none"}, "run_times": {"this_property": ["Our DFT code, r²SCAN single point with Bader charges (12 atoms, 384 k-points): 49 s on 4 vCPUs (AMD EPYC)."]}}